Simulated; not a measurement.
{"formula": "Ta2NiSe5", "space_group": "Cmcm", "property": "plasma frequency and Fermi velocity", "method": {"name": "r²SCAN+rVV10", "program": "The DFT code and BoltzTraP2 26.3.1", "known_error": "In our tests on 28 metals, its plasma frequencies missed the measured ones by 13% in the median and were mostly too high, most of all in the magnets Fe and FeSn, at 1.7 and 2.6 times the measured."}, "notes": ["BoltzTraP2 interpolated the bands from 14235 irreducible k-points. The sums over the Fermi surface are at 300 K, without spin–orbit coupling. The plasma frequency is Drude's, unscreened. All electrons are taken to have one mean free path λ, which isn't calculated. Correlations that make electrons heavier are left out."], "caution": "Some of these results are doubtful; see the notes after them.", "values": {"plasma_frequency_eV": 1.17, "rms_fermi_velocity_1e5_m_per_s": 2.5, "resistivity_times_mean_free_path_1e-16_ohm_m2": 102, "lowest_plasma_frequency_eV": 0.33, "highest_plasma_frequency_eV": 1.91, "resistivity_times_mean_free_path_along_best_axis_1e-16_ohm_m2": 40.6, "resistivity_times_mean_free_path_along_worst_axis_1e-16_ohm_m2": 633}, "structure": {"cell": {"a": 3.497, "b": 12.941, "c": 15.649}, "sites": [["Ni", "4c", 0, 0.2035, 0.25], ["Ta", "8f", 0, 0.2777, 0.611], ["Se", "4c", 0, 0.8265, 0.25], ["Se", "8f", 0, 0.0834, 0.1393], ["Se", "8f", 0, 0.3532, 0.0487]], "relaxed_in": "r²SCAN+rVV10", "starting_structure": "a calculated one from the Materials Project"}, "ground_state": {"method": "r²SCAN+rVV10", "program": "dft", "energy_above_hull_meV_per_atom": 0, "magnetic_order": "none"}, "notes_on_the_results": {"notes": ["The plasma frequency is 1.91 eV along a, 0.62 along c and 0.33 along b, with a root mean square of 1.17.", "The resistivity times λ is 40.6 × 10⁻¹⁶ Ω m² along a, 308 along c and 633 along b, with a harmonic mean of 102.", "In this method it has few carriers, whose number rests on a slight overlap of the bands, so these figures are only rough.", "The remaining notes are on the crystal's structure and ground state.", "The ground state's bands, in r²SCAN+rVV10, touch or overlap only slightly, and that functional can close a real gap."]}, "run_times": {"this_property": ["r²SCAN+rVV10 single point with band energies, 32 runs (16 atoms, 160 k-points): from 19 s (bands at 68 k-points) to 98 s (bands at 1,017 k-points) on 16 vCPUs (AMD EPYC), summing to 37 min.", "BoltzTraP2, band interpolation and Boltzmann transport, 5 runs (16 atoms, 8 bands): from 2 s (142 irreducible k-points) to 18 s (1,930 irreducible k-points) on 4 vCPUs (Intel Xeon), summing to 32 s.", "BoltzTraP2, band interpolation and Boltzmann transport, 2 runs (16 atoms, 8 bands): 81 s (5,335 irreducible k-points) and 12 min (14,235 irreducible k-points) on 32 vCPUs (Intel Xeon).", "Together these used 17 vCPU-hours."]}}